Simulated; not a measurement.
{"formula": "BiMn2O5", "space_group": "Pbam", "property": "the elastic constants, and the bulk, shear and Young's moduli, in a hybrid", "method": {"name": "small strains in a hybrid, starting from the crystal as relaxed in B3LYP", "program": "dft", "run_in": "B3LYP", "as_run": ["The DFT code strained the relaxed crystal in B3LYP. Its stresses aren't corrected for its coarse k-mesh, since r²SCAN may not hold this insulator's state."], "by_quantity": ["bulk modulus: B3LYP, Hill's mean"], "in_general": "The crystal is strained slightly along each independent direction, in the hybrid that relaxed it and its own magnetic order. Each cell's atoms are relaxed on a coarse k-mesh, and r²SCAN's change of stress on a fine one corrects for that, except in a magnetic or correlated insulator, or where a strain nearly closes r²SCAN's gap. The moduli are Hill's means at 0 K. The DFT code relaxes the crystal and each strained cell's atoms, and gives the stresses. Our own scripts combine them and fit the constants."}, "caution": "Some of these results are doubtful; see the notes after them.", "values": {"bulk_modulus_in_GPa": 128, "shear_modulus_in_GPa": 71, "Young's_modulus_in_GPa": 179}, "structure": {"cell": {"a": 7.725, "b": 8.573, "c": 5.782}, "sites": [["Bi", "4g", 0.1662, 0.3362, 0], ["Mn", "4e", 0, 0, 0.2613], ["Mn", "4h", 0.094, 0.6483, 0.5], ["O", "4f", 0, 0.5, 0.2872], ["O", "4g", 0.15, 0.0555, 0], ["O", "4h", 0.1409, 0.0731, 0.5], ["O", "8i", 0.1122, 0.8012, 0.2554]], "relaxed_in": "B3LYP", "starting_structure": "a measured one from the Crystallography Open Database"}, "notes_on_the_results": {"notes": ["The DFT code strained the relaxed crystal in B3LYP. Its stresses aren't corrected for its coarse k-mesh, since r²SCAN may not hold this insulator's state.", "Elastic constants in GPa (atoms relaxed under strains of about 1%, x along a and y in the plane of a and b): C₁₁ = 143, C₁₂ = 97.5, C₁₃ = 63.7, C₂₂ = 286, C₂₃ = 105, C₃₃ = 271, C₄₄ = 75.0, C₅₅ = 76.6, C₆₆ = 68.2.", "A polycrystal, by Hill's mean: bulk modulus 128 GPa, shear modulus 70.7 GPa, Young's modulus 179 GPa, Poisson's ratio 0.27."]}, "run_times": {"this_calculation": ["B3LYP relaxation in a fixed cell for the elastic constants, 7 runs (64 atoms, 6 k-points, spin-polarised): from 1.8 min (5 steps) to 2.7 min (6 steps) on 32 vCPUs (AMD EPYC), summing to 16 min."]}}